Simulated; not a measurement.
{"formula": "Cs2ZnGe3Se8", "space_group": "P2_12_12_1", "property": "relaxed structure and ground state", "method": {"name": "LDA", "program": "dft", "in_general": "The crystal is relaxed with density functional theory in a plane-wave PAW code, using LDA, the local density approximation, with spin. DFT starts from a learned potential's guess (PET-MAD or PET-OMat) where that lies near the starting structure, and from the starting structure too where the guess goes far. A few collinear magnetic orders are tried wherever a moment survives, and the relaxation keeps the starting symmetry unless such an order lowers it. All this is at 0 K, for perfectly ordered crystals, without zero-point energy, spin–orbit coupling, a Hubbard U or long-range dispersion forces.", "caveats": ["Its PAW files were made for PBE, and in tests two programs' LDA formation energies typically differed by 0.01 eV per atom, and by 0.02 in oxides."]}, "values": {"volume_Å3_per_atom": 27.57, "density_g_per_cm3": 5.08, "formation_energy_eV_per_atom": -0.625, "band_gap_eV": 1.11, "least_direct_gap_eV": 1.11, "magnetic_order": "none"}, "structure": {"cell": {"a": 7.428, "b": 11.995, "c": 17.331}, "sites": [["Cs", "4a", 0.2489, 0.1807, 0.3476], ["Cs", "4a", 0.2479, 0.1175, 0.9481], ["Zn", "4a", 0.0104, 1.001, 0.6527], ["Ge", "4a", 0.0044, 0.5173, 0.3475], ["Ge", "4a", 0.2384, 0.556, 0.678], ["Ge", "4a", 0.2375, 0.5687, 0.0174], ["Se", "4a", 0.0101, 0.8856, 0.0477], ["Se", "4a", 0.0133, 0.8939, 0.2619], ["Se", "4a", 0.0212, 0.1217, 0.7654], ["Se", "4a", 0.0266, 0.1246, 0.5416], ["Se", "4a", 0.2402, 0.3617, 0.6463], ["Se", "4a", 0.2451, 0.1338, 0.1504], ["Se", "4a", 0.2394, 0.3727, 0.8425], ["Se", "4a", 0.2403, 0.3744, 0.0485]], "relaxed_in": "LDA", "starting_structure": "a measured one from the Crystallography Open Database", "before_relaxation": {"space_group": "P2_12_12_1", "cell": {"a": 7.576, "b": 12.619, "c": 17.654}, "sites": [["Cs", "4a", 0.2452, 0.1851, 0.3484], ["Cs", "4a", 0.2486, 0.1255, 0.9464], ["Zn", "4a", 0.0125, 0.9973, 0.6516], ["Ge", "4a", 0.0114, 0.5195, 0.3476], ["Ge", "4a", 0.2362, 0.549, 0.679], ["Ge", "4a", 0.2377, 0.5607, 0.0168], ["Se", "4a", 0.003, 0.8973, 0.0482], ["Se", "4a", 0.0045, 0.9037, 0.2612], ["Se", "4a", 0.0162, 0.1115, 0.7648], ["Se", "4a", 0.0212, 0.1159, 0.5392], ["Se", "4a", 0.2362, 0.367, 0.6411], ["Se", "4a", 0.2372, 0.1281, 0.1502], ["Se", "4a", 0.2383, 0.3751, 0.8447], ["Se", "4a", 0.241, 0.379, 0.0536]]}}, "measured": ["Measured at an unlisted temperature: a = 7.576 Å, b = 12.619 Å and c = 17.654 Å (Morris et al., Chemistry of Materials, 2013; COD 4001807). The relaxed volume is 8.5% smaller. In the measured cell, the relaxed fractional coordinates put every atom within 0.16 Å of its measured place. One Cs atom's nearest Cs in the measured crystal lies at 4.28 Å, and in the relaxed one those two lie 3.98 Å apart. Either the calculation or the measurement may be at fault, since published coordinates are often much less sure than the cell."], "notes_on_the_results": {"notes": ["Relaxed Cs₂ZnGe₃Se₈: space group P2_12_12_1, 56 atoms in the primitive cell, 27.57 Å³ per atom, 5.08 g/cm³", "Neighbours: Cs1 has 11 Se at 3.46 to 4.25 Å, 1 Cs at 3.98 Å and 5 Ge at 4.21 to 4.51 Å [2 more Se at 4.95 to 5.06 Å]. Cs2 has 9 Se at 3.51 to 3.77 Å. Zn has 4 Se (1 at 2.41 and 3 at 2.43 Å) [ZnSe₄ tetrahedron, angles 99 to 117°]. Ge1, Ge2 and Ge3 have 4 Se at 2.30 to 2.41 Å [GeSe₄ tetrahedron, angles 97 to 117°]. Se1, Se2 and Se8 have 2 Ge at 2.37 to 2.41 Å (83 to 100° apart) and 3 Cs at 3.54 to 4.14 Å. Se3 has 1 Ge at 2.30 Å, 1 Zn at 2.43 Å (Ge–Se–Zn 96°) and 3 Cs (1 at 3.59, 1 at 3.68 and 1 at 4.25 Å). Se4 has 1 Ge at 2.31 Å, 1 Zn at 2.43 Å (Ge–Se–Zn 98°) and 3 Cs (1 at 3.66, 1 at 3.72 and 1 at 3.81 Å). Se5 has 2 Ge at 2.39 Å (83° apart) and 2 Cs at 3.69 and 3.81 Å. Se6 has 1 Ge at 2.32 Å, 1 Zn at 2.43 Å (Ge–Se–Zn 101°) and 2 Cs at 3.46 and 3.51 Å. Se7 has 1 Ge at 2.32 Å, 1 Zn at 2.41 Å (Ge–Se–Zn 106°) and 1 Cs at 3.57 Å. The shortest Ge–Ge distance is 3.16 Å and Zn–Ge 3.53 Å.", "Formation energy: −0.625 eV per atom, from bcc Cs (space group Im-3m), hcp Zn (space group P6_3/mmc), Ge (space group Fd-3m) and trigonal Se (space group P3_121).", "Magnetism: no moments survive from a start with parallel spins.", "Band gap (LDA): 1.11 eV, direct, at Γ."]}, "run_times": {"this_calculation": ["The learned potential PET-MAD, first guess at the structure, which DFT may not use (56 atoms): 11 s on 4 vCPUs (Intel Xeon).", "LDA single point, 2 runs (56 atoms): 32 s (8 k-points, spin-polarised) and 81 s (36 k-points) on 16 vCPUs (AMD EPYC).", "LDA relaxation (56 atoms, 8 k-points, 8 steps): 62 s on 16 vCPUs (AMD EPYC).", "LDA single point with band energies, 2 runs (56 atoms, 8 k-points): 24 s (bands at 4 k-points) and 62 s (bands at 27 k-points) on 16 vCPUs (AMD EPYC).", "Together these used 70 vCPU-minutes."]}}